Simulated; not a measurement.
{"formula": "TaCo", "space_group": "Pnma", "property": "relaxed structure and formation energy", "method": {"name": "r²SCAN", "program": "dft", "known_error": "On magnetic metals in our tests, it missed measured formation enthalpies by 0.08 eV per atom and volumes by 2% on average. Its competing phases and elements may have used any of our builds. Put on one zero, their energies agreed within 0.13 meV per atom in nine of ten, but about one magnetic run in fifty ended in another state."}, "notes": ["A learned potential took the relaxation's first steps, and DFT finished it. No distortion of lower symmetry was looked for, except any that an order of spins or orbitals brings, so the crystal may be unstable against one.", "The values with spin–orbit coupling rest on a further run, with no atom moved and the spins started along c. All the others leave it out.", "The hull is built from a list of measured and predicted phases of these elements, in the same method. Most of those were relaxed by a learned potential and then loosely by DFT, which in a few left the potential's cell as it was.", "In our tests the cohesive energies of 22 transition metals missed by 0.4 eV per atom on average, and a compound carries its elements' errors in proportion.", "The states at the Fermi level are averaged over about 0.1 eV.", "The formation energy is relative to bcc Ta and ferromagnetic fcc Co (lower in r²SCAN than its usual form).", "r²SCAN puts the magnetic metals Cr, Fe and Co too low in energy beside many of their compounds, so one that has been made can seem unstable, most of all where that element is among its competing phases. In our tests, the formation energies of CoSb, Co₂P, Zr₂Co, HfCo₂, FeGe, FeSi and Cr₃Si lay about 0.1 to 0.2 eV per atom above measured ones, but those of Pt's alloys with Cr or Fe (CrPt₃, FePt, FePt₃ and Fe₃Pt) lay about as far below.", "r²SCAN can give a metal moments that are too large, or that the real one lacks, and can choose the wrong order."], "structure": {"cell": {"a": 5.403, "b": 4.128, "c": 5.1}, "sites": [["Ta", "4c", 0.1627, 0.25, 0.1316], ["Co", "4c", 0.06, 0.25, 0.6478]], "relaxed_in": "r²SCAN", "before_relaxation": {"source": "a calculated one from the Alexandria database", "space_group": "Pnma", "cell": {"a": 5.679, "b": 4.015, "c": 5.05}, "sites": [["Ta", "4c", 0.1719, 0.25, 0.1399], ["Co", "4c", 0.0466, 0.25, 0.6585]]}}, "values": {"formation_energy_eV_per_atom": -0.138, "energy_above_hull_meV_per_atom": 69, "cohesive_energy_eV_per_atom": 6.48, "band_gap_eV": 0.0, "states_at_fermi_level_per_eV_per_atom": 0.34, "unenhanced_sommerfeld_coefficient_mJ_per_K2_per_mol_of_atoms": 0.8, "density_g_per_cm3": 14.01, "volume_Å3_per_atom": 14.22, "magnetic_order": "antiferromagnetic", "kind_of_order_is_decided_in_this_method": true, "net_moment_μB_per_formula_unit": 0.0, "formation_energy_with_spin_orbit_eV_per_atom": -0.145, "band_gap_with_spin_orbit_eV": 0.0, "states_at_fermi_level_with_spin_orbit_per_eV_per_atom": 0.31, "dimensions_of_bonding": 3, "is_polar": false, "nearest_neighbours_Å": {"Ta–Co": 2.53}, "neighbours": {"Ta": "7 Co at 2.53 to 2.69 Å and 4 Ta (2 at 2.96 and 2 at 3.03 Å)", "Co": "7 Ta at 2.53 to 2.69 Å and 4 Co (2 at 2.64 and 2 at 2.90 Å)"}, "lowest_mixture_of_other_formulas": [{"formula": "Ta2Co", "space_group": "I4/mcm", "share_of_atoms": 0.5, "formation_energy_eV_per_atom": -0.18, "structure_is_from": "the Materials Project"}, {"formula": "TaCo2", "space_group": "I4/mmm", "share_of_atoms": 0.5, "formation_energy_eV_per_atom": -0.116, "structure_is_by_analogy": true}], "energy_above_that_mixture_meV_per_atom": 10}, "notes_on_the_results": {"notes": ["The crystal lies 69 meV per atom above another structure of this formula, one built by analogy with a form of TaIr, in space group Pm-3m. That structure has a formation energy of −0.207 eV per atom and 14.5 Å³ per atom, and is listed with 12 atoms in its primitive cell. On its own mesh of k-points, that structure's gap is zero in r²SCAN.", "The TaCo₂ in the mixture lies 12 meV per atom below a measured form, which is in space group Fd-3m (COD 1525074)."]}, "run_times": {"relaxation_and_ground_state": ["The learned potential PET-OMat, first guess at the structure, which DFT may not use (8 atoms): 11 s on 4 vCPUs (AMD EPYC).", "r²SCAN single point, 12 runs (8 atoms): from 9 s (72 k-points, spin-polarised) to 35 s (420 k-points, spin-polarised, light settings) on 4 vCPUs (AMD EPYC), summing to 3.7 min.", "r²SCAN single point, 15 runs (spin-polarised): from 9 s (8 atoms, 420 k-points, light settings) to 48 s (16 atoms, 192 k-points, light settings) on 16 vCPUs, summing to 5.9 min.", "r²SCAN relaxation, 4 runs (8 atoms): from 8 s (336 k-points, 6 steps) to 78 s (350 k-points, spin-polarised, 9 steps) on 16 vCPUs, summing to 2.0 min.", "r²SCAN single point with band energies (8 atoms, 756 k-points, bands at 330 k-points, spin-polarised): 54 s on 16 vCPUs (AMD EPYC).", "r²SCAN single point with density of states (8 atoms, 224 k-points, 1,792-point k-mesh for the density of states, spin-polarised): 25 s on 16 vCPUs (AMD EPYC).", "r²SCAN+SOC single point with density of states (8 atoms, 224 k-points, 1,792-point k-mesh for the density of states): 81 s on 16 vCPUs (AMD EPYC).", "Together these used 3.1 vCPU-hours."]}}